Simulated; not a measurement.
{"formula": "TlFeSe2", "space_group": "C2/m", "property": "electronic permittivity and Born charges", "method": {"name": "HSE06 perturbation theory, with the ions held, on the structure from r²SCAN+rVV10, in its magnetic order", "program": "dft", "known_error": "In our tests of HSE06 on 15 magnetic insulators, beside four in which it gave no value or didn't finish, the electronic permittivity was typically 6% from the measured one, and no crystal's mean error was much over 10%, except in two compounds of Eu, whose values were 20 and 51% too high."}, "notes": ["The indices and the reflectance, at normal incidence, hold well below the gap and above the vibrations, and the polarisability is by Clausius and Mossotti's relation. A single permittivity is a mean over directions, and the single index and the reflectance follow from the mean electronic permittivity. The principal indices are listed lowest first, and the birefringence is their spread.", "Tensors have x along a and y in the plane of a and b, and a Born tensor is that of the atom at its site's listed position, with a row for each direction of the field. An element's sites are numbered in the structure's order.", "The structure's stability wasn't tested in HSE06.", "The values leave out spin–orbit coupling.", "The remaining notes are on the crystal's structure and ground state.", "r²SCAN's large moments can open a gap in a chalcogenide or pnictide of Fe, Co or Ni that is really a metal, as FeSe is, though a real gap may also be over twice as wide.", "r²SCAN+rVV10 can choose the wrong magnetic order, or give one to a crystal that really has none."], "caution": "Some of these results are doubtful; see the notes after them.", "structure": {"cell": {"a": 12.041, "b": 5.539, "c": 7.12, "beta": 119.16}, "sites": [["Tl", "4i", 0.1744, 0, 0.632], ["Fe", "4g", 0, 0.2486, 0], ["Se", "4i", 0.1771, 0, 0.0895], ["Se", "4i", 0.4592, 0, 0.7075]], "relaxed_in": "r²SCAN+rVV10", "starting_structure": "a measured one from the Crystallography Open Database"}, "values": {"electronic_permittivity": 8.47, "refractive_index": 2.91, "principal_refractive_indices": [2.763, 2.857, 3.099], "birefringence": 0.335, "reflectance_below_the_gap": 0.239, "electronic_polarisability_Å3_per_formula_unit": 17.7, "electronic_permittivity_tensor": [[7.86, 0, 0.26], [0, 9.6, 0], [0.26, 0, 7.94]], "born_charges_e": [{"site": "Tl", "mean": 2.19, "tensor": [[2.26, 0, -0.13], [0, 2.0, 0], [0.11, 0, 2.3]]}, {"site": "Fe", "mean": 1.66, "tensor": [[1.11, 0, 0.51], [0, 2.62, 0], [-0.03, 0, 1.24]]}, {"site": "Se1", "mean": -1.93, "tensor": [[-2.3, 0, -0.19], [0, -2.31, 0], [-0.31, 0, -1.17]]}, {"site": "Se2", "mean": -1.92, "tensor": [[-1.07, 0, -0.19], [0, -2.31, 0], [0.24, 0, -2.38]]}]}, "ground_state": {"method": "r²SCAN+rVV10", "program": "dft", "energy_above_hull_meV_per_atom": 0, "magnetic_order": "antiferromagnetic"}, "notes_on_the_results": {"notes": ["Where the gap without exact exchange is narrow or closed, as it is here, HSE06's electronic permittivity can be far off."]}, "run_times": {"this_property": ["HSE06 single point (16 atoms, 25 k-points, spin-polarised): 46 s on 16 vCPUs (AMD EPYC).", "HSE06 DFPT permittivity and Born charges with their ground state (16 atoms, 25 k-points, further k-points of its own for the field's response, spin-polarised): 11 min on 32 vCPUs (AMD EPYC).", "Together these used 6.3 vCPU-hours."]}}